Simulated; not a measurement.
{"formula": "GaAlAs2", "space_group": "I-42d", "property": "surface energy and band edges", "of": {"face": "(1 0 2)", "termination": "GaAlAs2, with GaAlAs2 at 2.01 Å beneath it as cut"}, "method": {"name": "r²SCAN on a slab, with HSE06 for the band edges that are marked so", "program": "dft", "known_error": "In our tests on ten faces, ionisation energies were on average 0.4 eV off in HSE06 and 0.8 in r²SCAN, and up to 1.1 and 1.7 too low (MgO), and seven faces' affinities 0.3 and 0.4 eV off on average, and up to 0.9 and 1.2; the surface energy is untested."}, "notes": ["The band edges are the crystal's own, and leave out the face's states in the gap.", "The cut breaks 4.4 Al–As (2.46 Å) and 4.4 Ga–As (2.46 Å) bonds per nm², for the two new faces together.", "The slab is bare and stoichiometric. A learned potential (PET-OMat) chose its cut and starting positions, from which r²SCAN relaxed it, with its middle held. A reconstruction may have been missed.", "The remaining notes are on the crystal's structure and ground state.", "The gap in r²SCAN is typically 20 to 30% too narrow, by our tests."], "values": {"surface_energy_J_per_m2": 0.79, "ionisation_energy_eV": 5.38, "electron_affinity_eV": 3.59, "ionisation_energy_hse06_eV": 5.56, "electron_affinity_hse06_eV": 3.49, "gap_at_face_eV": 1.25, "empty_surface_states_below_conduction_bottom_eV": 0.55, "tensile_surface_stress_averaged_over_directions_N_per_m": 0.6, "outer_atoms_move_out_from_slab_middle_A": {"As": 0.22, "Ga": -0.47, "Al": -0.45}}, "structure": {"cell": {"a": 5.672, "c": 11.349}, "sites": [["Ga", "4a", 0, 0, 0], ["Al", "4b", 0, 0, 0.5], ["As", "8d", 0.2501, 0.25, 0.125]], "relaxed_in": "r²SCAN", "starting_structure": "a calculated one from the Alexandria database", "slab": {"atoms": 72, "thickness_A": 18.1, "surface_cell": {"a": 5.67, "b": 16.05, "gamma": 90.0}}}, "ground_state": {"method": "r²SCAN", "program": "dft", "energy_above_hull_meV_per_atom": 4, "magnetic_order": "none"}, "run_times": {"this_property": ["The learned potential PET-OMat, first guess at the structure, which DFT may not use (8 atoms): 11 s on 4 vCPUs (AMD EPYC).", "The learned potential PET-OMat, screening and relaxations of candidate slabs, 3 runs (at most 128 atoms): from 22 s (1 face) to 4.3 min (13 faces) on 16 vCPUs (Intel Xeon), summing to 5.5 min.", "r²SCAN relaxation in a fixed cell, 6 runs (cell with vacuum): from 26 s (24 atoms, 9 k-points, 4 steps) to 89 s (64 atoms, 6 k-points, 8 steps) on 16 vCPUs (AMD EPYC), summing to 5.2 min.", "r²SCAN single point, 7 runs: from 9 s (8 atoms, 54 k-points) to 53 s (48 atoms, 3 k-points, cell with vacuum) on 4 vCPUs (AMD EPYC), summing to 3.6 min.", "r²SCAN single point, 5 runs (cell with vacuum): from 19 s (40 atoms, 9 k-points) to 90 s (72 atoms, 8 k-points) on 16 vCPUs (AMD EPYC), summing to 4.1 min.", "r²SCAN single point with band energies, 3 runs (cell with vacuum): from 74 s (40 atoms, 9 k-points, bands at 20 k-points) to 2.8 min (64 atoms, 8 k-points, bands at 18 k-points) on 16 vCPUs (AMD EPYC), summing to 6.4 min.", "r²SCAN single point with band energies (8 atoms, 75 k-points, bands at 1 k-point): 7 s on 4 vCPUs (AMD EPYC).", "HSE06 single point with band energies (8 atoms, 75 k-points, bands at 3 k-points): 22 s on 16 vCPUs (AMD EPYC).", "HSE06 single point, 3 runs (cell with vacuum): from 3.0 min (24 atoms, 4 k-points) to 48 min (48 atoms, 3 k-points) on 16 vCPUs (AMD EPYC), summing to 92 min.", "Together these used 30 vCPU-hours.", "These runs were for 3 cuts of its faces together."]}}